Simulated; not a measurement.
{"formula": "BaPdCuSi2", "space_group": "I-4m2", "property": "plasma frequency and Fermi velocity", "method": {"name": "r²SCAN", "program": "The DFT code and BoltzTraP2 26.3.1", "known_error": "In our tests on 28 metals, its plasma frequencies missed the measured ones by 13% in the median and were mostly too high, most of all in the magnets Fe and FeSn, at 1.7 and 2.6 times the measured."}, "notes": ["BoltzTraP2 interpolated the bands from 180 irreducible k-points. The sums over the Fermi surface are at 300 K, without spin–orbit coupling. The plasma frequency is Drude's, unscreened. All electrons are taken to have one mean free path λ, which isn't calculated. Correlations that make electrons heavier are left out."], "caution": "The crystal's structure or ground state is in some doubt; see the notes after the results.", "values": {"plasma_frequency_eV": 4.83, "rms_fermi_velocity_1e5_m_per_s": 5.8, "resistivity_times_mean_free_path_1e-16_ohm_m2": 13.4, "lowest_plasma_frequency_eV": 4.61, "highest_plasma_frequency_eV": 5.24, "resistivity_times_mean_free_path_along_best_axis_1e-16_ohm_m2": 13.0, "resistivity_times_mean_free_path_along_worst_axis_1e-16_ohm_m2": 13.6}, "structure": {"cell": {"a": 4.397, "c": 10.089}, "sites": [["Ba", "2a", 0, 0, 0], ["Pd", "2c", 0, 0.5, 0.25], ["Cu", "2d", 0, 0.5, 0.75], ["Si", "4e", 0, 0, 0.368]], "relaxed_in": "r²SCAN", "starting_structure": "a calculated one from the Alexandria database"}, "ground_state": {"method": "r²SCAN", "program": "dft", "energy_above_hull_meV_per_atom": 119, "magnetic_order": "none"}, "notes_on_the_results": {"notes": ["The plasma frequency is 4.61 eV in the ab plane and 5.24 along c, with a root mean square of 4.83. On their own k-mesh, these sums have 0.52 states per eV and atom at the Fermi level.", "The resistivity times λ is 13.6 × 10⁻¹⁶ Ω m² in the ab plane and 13.0 along c, with a harmonic mean of 13.4.", "The remaining notes are on the crystal's structure and ground state.", "Started from a learned potential's guess instead, DFT relaxes the crystal into another form, with space group I-4m2 and 20.77 Å³ per atom, which is 9 meV per atom lower, and which the energy above the hull doesn't count."]}, "run_times": {"this_property": ["r²SCAN single point with band energies, 3 runs (5 atoms, 512 k-points): from 28 s (bands at 320 k-points) to 41 s (bands at 180 k-points) on 4 vCPUs (Intel Xeon), summing to 1.7 min.", "BoltzTraP2, band interpolation and Boltzmann transport, 2 runs (5 atoms, 4 bands): 7 s (89 irreducible k-points) and 8 s (180 irreducible k-points) on 4 vCPUs (AMD EPYC).", "Together these used 7.9 vCPU-minutes."]}}